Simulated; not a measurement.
{"formula": "TaPt9Al2", "space_group": "P4/mmm", "property": "plasma frequency and Fermi velocity", "method": {"name": "r²SCAN", "program": "The DFT code and BoltzTraP2 26.3.1", "known_error": "In our tests on 28 metals, its plasma frequencies missed the measured ones by 13% in the median and were mostly too high, most of all in the magnets Fe and FeSn, at 1.7 and 2.6 times the measured."}, "notes": ["BoltzTraP2 interpolated the bands from 1800 irreducible k-points. The sums over the Fermi surface are at 300 K, without spin–orbit coupling. The plasma frequency is Drude's, unscreened. All electrons are taken to have one mean free path λ, which isn't calculated. Correlations that make electrons heavier are left out."], "structure": {"cell": {"a": 3.927, "c": 11.713}, "sites": [["Ta", "1a", 0, 0, 0], ["Pt", "1c", 0.5, 0.5, 0], ["Pt", "2e", 0, 0.5, 0.5], ["Pt", "2h", 0.5, 0.5, 0.3335], ["Pt", "4i", 0, 0.5, 0.1663], ["Al", "2g", 0, 0, 0.3422]], "relaxed_in": "r²SCAN", "starting_structure": "a calculated one from the Alexandria database"}, "values": {"plasma_frequency_eV": 2.89, "rms_fermi_velocity_1e5_m_per_s": 3.46, "resistivity_times_mean_free_path_1e-16_ohm_m2": 22.3, "lowest_plasma_frequency_eV": 2.85, "highest_plasma_frequency_eV": 2.96, "resistivity_times_mean_free_path_along_best_axis_1e-16_ohm_m2": 22.1, "resistivity_times_mean_free_path_along_worst_axis_1e-16_ohm_m2": 22.4}, "ground_state": {"method": "r²SCAN", "program": "dft", "energy_above_hull_meV_per_atom": 0, "magnetic_order": "none"}, "notes_on_the_results": {"notes": ["The plasma frequency is 2.85 eV in the ab plane and 2.96 along c, with a root mean square of 2.89. On their own k-mesh, these sums have 0.40 states per eV and atom at the Fermi level.", "The resistivity times λ is 22.4 × 10⁻¹⁶ Ω m² in the ab plane and 22.1 along c, with a harmonic mean of 22.3."]}, "run_times": {"this_property": ["r²SCAN single point with band energies (12 atoms, 256 k-points, bands at 56 k-points): 22 s on 4 vCPUs (AMD EPYC).", "r²SCAN single point with band energies, 9 runs (12 atoms, 256 k-points): from 13 s (bands at 300 k-points) to 33 s (bands at 760 k-points) on 16 vCPUs (AMD EPYC), summing to 3.4 min.", "BoltzTraP2, band interpolation and Boltzmann transport, 5 runs (12 atoms, 9 bands): from 3 s (56 irreducible k-points) to 27 s (1,800 irreducible k-points) on 4 vCPUs (AMD EPYC), summing to 48 s.", "Together these used 58 vCPU-minutes."]}}